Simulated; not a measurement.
{"formula": "C6H4Cu2N2S2", "space_group": "Ama2", "property": "electric field gradients and quadrupole couplings", "method": {"name": "r²SCAN+rVV10", "program": "dft", "known_error": "In our tests on 74 crystals, 83 quadrupole couplings of various elements lay typically 10% from the measured ones, and within 25% four times in five, though small ones can be far off."}, "notes": ["The gradients are for atoms at rest. Vzz is the tensor's principal value of largest size. A coupling is the size of eQVzz/h, for the isotope's tabulated quadrupole moment Q (Stone, IAEA, INDC(NDS)-0833, 2021). A site's number counts its element's sites in the structure's order.", "Our tests had no ²H, and no ¹⁴N in a molecule. Where water or a CH₃, NH₃ or NH₄ group turns, a measured coupling is an average, and can be far smaller.", "The remaining notes are on the crystal's structure and ground state.", "r²SCAN+rVV10 puts Cu's and Ag's filled d levels too high, so such a compound's gap is typically 0.6 to 1.1 eV too narrow, and can close."], "caution": "Some of these results are doubtful; see the notes after them.", "values": {"sites": {"Cu1": {"Vzz_1e21_V_per_m2": 11.7, "asymmetry": 0.34, "Vzz_axis": "at 90° to its shortest bond (to N)", "isotope": "63Cu", "quadrupole_coupling_size_MHz": 62.1, "highest_NQR_line_MHz": 31.7}, "Cu2": {"Vzz_1e21_V_per_m2": 4.64, "asymmetry": 0.82, "Vzz_axis": "along a", "isotope": "63Cu", "quadrupole_coupling_size_MHz": 24.7, "highest_NQR_line_MHz": 13.7}, "C1": {"Vzz_1e21_V_per_m2": -2.73, "asymmetry": 0.17}, "C2": {"Vzz_1e21_V_per_m2": 2.61, "asymmetry": 0.16}, "C3": {"Vzz_1e21_V_per_m2": 2.96, "asymmetry": 0.91}, "C4": {"Vzz_1e21_V_per_m2": 2.63, "asymmetry": 0.16}, "C5": {"Vzz_1e21_V_per_m2": 2.71, "asymmetry": 0.85}, "C6": {"Vzz_1e21_V_per_m2": -2.99, "asymmetry": 0.75}, "N1": {"Vzz_1e21_V_per_m2": -2.7, "asymmetry": 0.55, "isotope": "14N", "quadrupole_coupling_size_MHz": 1.33, "highest_NQR_line_MHz": 1.18}, "N2": {"Vzz_1e21_V_per_m2": -6.05, "asymmetry": 0.08, "isotope": "14N", "quadrupole_coupling_size_MHz": 2.99, "highest_NQR_line_MHz": 2.3}, "H1": {"Vzz_1e21_V_per_m2": 2.84, "asymmetry": 0.07, "isotope": "2H", "quadrupole_coupling_size_MHz": 0.196, "highest_NQR_line_MHz": 0.151}, "H2": {"Vzz_1e21_V_per_m2": 2.88, "asymmetry": 0.06, "isotope": "2H", "quadrupole_coupling_size_MHz": 0.199, "highest_NQR_line_MHz": 0.152}, "H3": {"Vzz_1e21_V_per_m2": 2.8, "asymmetry": 0.1, "isotope": "2H", "quadrupole_coupling_size_MHz": 0.194, "highest_NQR_line_MHz": 0.15}, "H4": {"Vzz_1e21_V_per_m2": 2.79, "asymmetry": 0.08, "isotope": "2H", "quadrupole_coupling_size_MHz": 0.192, "highest_NQR_line_MHz": 0.148}, "S1": {"Vzz_1e21_V_per_m2": 21.3, "asymmetry": 0.42, "isotope": "33S", "quadrupole_coupling_size_MHz": 35.8, "highest_NQR_line_MHz": 18.4}, "S2": {"Vzz_1e21_V_per_m2": 16.2, "asymmetry": 0.22, "isotope": "33S", "quadrupole_coupling_size_MHz": 27.2, "highest_NQR_line_MHz": 13.7}}}, "structure": {"cell": {"a": 7.119, "b": 8.472, "c": 12.84}, "sites": [["Cu", "4a", 0, 0, 0], ["Cu", "4b", 0.25, 0.1374, 0.4354], ["C", "4a", 0, 0, 0.237], ["C", "4b", 0.25, 0.1219, 0.7639], ["C", "4b", 0.25, 0.1662, 0.6605], ["C", "4b", 0.25, 0.353, 0.207], ["C", "4b", 0.25, 0.4077, 0.1056], ["C", "4b", 0.25, 0.4616, 0.2884], ["N", "4a", 0, 0, 0.1456], ["N", "4b", 0.25, 0.0621, 0.5814], ["H", "4b", 0.25, 0.2115, 0.8241], ["H", "4b", 0.25, 0.2274, 0.222], ["H", "4b", 0.25, 0.2896, 0.6391], ["H", "4b", 0.25, 0.3257, 0.0405], ["S", "4a", 0, 0, 0.3645], ["S", "4b", 0.25, 0.4006, 0.4202]], "relaxed_in": "r²SCAN+rVV10", "starting_structure": "a measured one from the Crystallography Open Database"}, "ground_state": {"method": "r²SCAN+rVV10", "program": "dft", "energy_above_hull_meV_per_atom": 237, "magnetic_order": "none"}, "notes_on_the_results": {"notes": ["By Löwdin's projections, Cu1's d orbitals hold 9.76 electrons, and dxy + dx²−y² − (dxz + dyz)/2 − dz² is −0.07, with z along the axis of Vzz; Cu2's d orbitals hold 9.78 electrons, and dxy + dx²−y² − (dxz + dyz)/2 − dz² is −0.01, with z along the axis of Vzz. These counts move charge from anions to cations, so they compare only between sites with like neighbours, and to about 0.03 electron. A positive imbalance makes Vzz more positive, but uneven p orbitals, which aren't counted, often outweigh it.", "Where the asymmetry is near 1, Vzz's sign and axis say little."]}, "run_times": {"this_property": ["r²SCAN+rVV10 single point with electric field gradients (32 atoms, 96 k-points): 23 s on 16 vCPUs (AMD EPYC).", "r²SCAN+rVV10 single point (32 atoms, 96 k-points): 27 s on 16 vCPUs (AMD EPYC).", "Together these used 13 vCPU-minutes."]}}